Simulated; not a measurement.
{"formula": "Na3VO4·3H2O", "space_group": "R3", "property": "piezoelectric response", "method": {"name": "r²SCAN, from the Berry phases and stresses of strained cells, the Born charges and the vibrations at Γ, at 0 K", "program": "dft", "known_error": "In our tests of r²SCAN on three crystals like wurtzite, d₃₃ was 2 to 20% from the measured one, and a soft crystal's coefficients, or those whose electrons' and atoms' parts largely cancel, can be much further off."}, "notes": ["The H nuclei's zero-point motion is left out, and can change the response greatly where a hydrogen bond is short or a group of atoms turns easily.", "The coefficients are the independent ones of one domain, in Voigt's notation, with x along a and y in the plane of a and b. e is for a held strain, and d for a free crystal. Both change sign in the inverted crystal.", "The remaining notes are on the crystal's structure and ground state.", "In a chromate or an alkali metal's vanadate, the gap in r²SCAN can be too wide, as four were by 15 to 23% in our tests."], "structure": {"cell": {"a": 8.438, "c": 7.711}, "sites": [["Na", "9b", 0.0188, 0.2317, 0], ["V", "3a", 0, 0, 0.5888], ["O", "3a", 0, 0, 0.8089], ["O", "9b", 0.0831, 0.2171, 0.5048], ["O", "9b", 0.1243, 0.6891, 0.8624], ["H", "9b", 0.0145, 0.6748, 0.1863], ["H", "9b", 0.0371, 0.8336, 0.3049]], "relaxed_in": "r²SCAN", "starting_structure": "a calculated one from the Materials Project"}, "values": {"largest_longitudinal_e_C_per_m2": 0.62, "largest_longitudinal_d_pC_per_N": 9.9, "largest_shear_d_pC_per_N": 17.4, "size_of_hydrostatic_d_pC_per_N": 8.1, "largest_longitudinal_g_mV_m_per_N": 151, "largest_thickness_coupling_k2_percent": 7.0, "largest_shear_thickness_coupling_k2_percent": 9.7, "largest_clamped_film_e31f_C_per_m2": 0.41, "largest_harvesting_figure_GPa": 2.7, "e_C_per_m2": {"e11": -0.14, "e14": 0.03, "e15": -0.3, "e22": -0.27, "e31": -0.36, "e33": -0.44}, "d_pC_per_N": {"d11": -1.3, "d14": 5.0, "d15": -10.8, "d22": -6.6, "d31": -2.6, "d33": -3.0}, "elastic_constants_GPa": {"C11": 77.4, "C12": 27.3, "C13": 30.1, "C33": 95.8, "C44": 28.4, "C14": 1.9, "C15": 8.0}}, "ground_state": {"method": "r²SCAN", "program": "dft", "energy_above_hull_meV_per_atom": 0, "magnetic_order": "none"}, "notes_on_the_results": {"notes": ["The longitudinal e is largest in size along (x, y, z) = (−0.13, 0.80, 0.58), at −0.62 C/m². Of that, −0.02 comes from the electrons with the atoms held, and −0.60 from the atoms' shifts.", "A plate's most nearly longitudinal thickness vibration has a coupling k² of up to 7.0%, with the plate's normal along (x, y, z) = (0.00, 0.85, 0.52). Along it, the static permittivity with the cell held is 6.7, and the stiffness against stretching is 80 GPa. A shear thickness vibration's k² is up to 9.7%, with the normal along (x, y, z) = (0.35, 0.94, 0.00). Its motion is along (x, y, z) = (−0.52, 0.34, 0.78), with an e of 0.42 C/m² in size and a stiffness at zero field of 28.3 GPa. The static permittivity along that normal is 6.6.", "In a film that its substrate holds in the plane, the transverse coefficient e₃₁,f, which is the charge on its faces for a stretch in the plane, is up to 0.41 C/m² in size, with the film's normal along (x, y, z) = (−0.07, 1.00, 0.00). With that normal, e₃₁,f is +0.41 C/m² for a stretch along (x, y, z) = (0.98, 0.06, −0.21), against +0.10 for one across that. Of the +0.41, +0.30 comes from the electrons with the atoms held, and +0.11 from the atoms' shifts, to which the vibration at 3285 cm⁻¹ (94% H, by kinetic energy) gives +0.13. The harvesting figure e₃₁,f²/ε is up to 2.7 GPa, with the normal along (x, y, z) = (−0.07, 1.00, 0.00), where the film's relative permittivity is 7.1.", "In size, the largest longitudinal d is 9.9 pC/N, along (x, y, z) = (−0.06, 0.90, 0.43). The largest voltage coefficient g of a plate with electrodes on its faces, which is d over the free crystal's permittivity, both along its normal, is 151 mV m/N, along (x, y, z) = (−0.06, 0.90, 0.43). The largest shear coefficient of any cut is 17.4 pC/N in size, with the field along (x, y, z) = (−0.57, 0.82, 0.08), and the shear in a plane that contains the field. The hydrostatic coefficient, which is the polarisation that an equal pressure on all sides gives, is 8.1 pC/N in size. For a field along the polar axis, in whichever sense gives the larger result, the least of the three principal strain coefficients is 2.6 pC/N, so the crystal swells in every direction."]}, "run_times": {"this_property": ["r²SCAN DFPT Γ-point phonons, permittivity and Born charges with their ground state (17 atoms, 4×4×4 k-mesh, further k-points of its own for the field's response): 22 s on 16 vCPUs (AMD EPYC).", "r²SCAN single point with Berry-phase polarisation (17 atoms, 5×5×5 k-mesh): 13 s on 4 vCPUs (AMD EPYC).", "r²SCAN single point with Berry-phase polarisation, 4 runs (17 atoms, 5×5×5 k-mesh): 8 to 9 s each on 16 vCPUs (AMD EPYC), summing to 34 s.", "Together these used 16 vCPU-minutes."]}}